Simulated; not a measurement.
{"material": "amorphous SiO₂/largely crystalline HfO₂ with an oxide layer of 75% La and 25% Lu", "family": "dipole layers between amorphous silica and largely crystalline hafnia", "design": {"dopant": "Lu", "codopant": "La", "share": 75}, "added_cations_1e14_per_cm2": {"La": 5.44, "Lu": 1.81}, "method": "Learned potentials made this structure. NEP89 quenched the two films, and PET-MAD relaxed them, and then, with every mass set to 25 u, melted the middle of the stack at 5000 K, held it at 3200 K for 4.5 ps, cooled it to 1400 K in 9 ps and then to 100 K, and relaxed it. r²SCAN at 500 eV (PAW, Γ point, dipole correction) then relaxed it for up to 12 steps, towards 0.12 eV/Å. Atoms tagged 0 stayed where the potentials put them, and those tagged 2 moved as one body. The undoped stacks' and crystalline oxides' values were calculated beforehand in the DFT code, with the same PAW files. A threshold shift is the vacuum step of a blank, which is the same stack with a layer of HfO₂, less this stack's.", "check_against_measurements": "This method missed its check: for six elements, differences between mean shifts were 0.32 V off, where 0.25 was allowed and predicting no change gives 0.44. That supports a large change's direction, and not its size. The other quantities are unchecked. No measured shift was compared for Lu.", "limits": "There is no silicon channel, gate metal or fixed charge, and the layer was put at the interface by hand. The potentials have no explicit long-range electrostatics. PET-MAD's energies favour large dipoles more than r²SCAN's do, so it probably exaggerates differences between layers. The slab's free faces can set its gap. The melt's height is fixed by an assumed volume for each oxide, which the added thickness mostly repeats.", "note": "This is one small glass. Its step scatters from glass to glass by 0.6 to 1.2 V, depending on the layer, so only the mean of many is a prediction. A state's shares are as the DFT code divides it among the atoms, and another division would give other shares.", "zero_of_the_shifts": "The blank only adds HfO₂ to HfO₂, which should shift nothing, yet its vacuum step lies 0.26 ± 0.05 V from that of the stack with no layer, for an unknown cause. So the zero of these shifts is unsure by about that much, and those from the blank were mostly more negative than the measured ones.", "threshold_shift_of_all_cells_V": {"mean": -0.518, "standard_error": 0.065, "cells": 128, "mean_from_the_stack_with_no_layer": -0.254}, "r2SCAN": {"vacuum_step_hafnia_less_silica_eV": -1.116, "slab_gap_eV": 4.363, "highest_filled_state_shares": {"O": 0.92, "Si": 0.01, "Hf": 0.03, "La": 0.02, "Lu": 0.02}, "lowest_empty_state_shares": {"O": 0.4, "Si": 0.0, "Hf": 0.57, "La": 0.02, "Lu": 0.0}, "threshold_shift_V": -0.429, "largest_force_left_eV_per_angstrom": 0.074, "dopants": {"La": {"effective_coordination_number": 5.91, "oxygen_bond_angstrom": 2.455, "share_of_its_oxygens_on_Si": 0.47, "share_of_its_oxygens_on_Hf": 0.66}, "Lu": {"effective_coordination_number": 5.91, "oxygen_bond_angstrom": 2.235, "share_of_its_oxygens_on_Si": 0.45, "share_of_its_oxygens_on_Hf": 0.55}}, "Si_O_Si_bridges": 41, "oxygens_on_one_Si": 14, "O_O_bonds": 0}, "structure_from_the_learned_potentials": {"cell_angstrom": [10.5, 10.5, 30.0], "elements": "O Si Si Si O O O Si O O O O O O O Si O O Si Si O O Si O O Si O O Si O Si O Si O Si O O O Si O O O O O Si Si O O O Si O O O O Si O O Si O O O O O Si O Si O Si Si Si O O O O O Hf O Hf O O Hf Hf Hf Hf Hf O O O Hf O O O O Hf O Hf O O O O O O O O O O O O O Hf O Hf Hf O Hf Hf O O O O Hf Hf O O O Hf O O Hf O Hf Hf Hf O O O Hf O O O O Hf O O La O La O La Lu O O La O O La O Lu O O O La O O", "tags": "11101010011010101100010010001110100001111110111101101010100001010011101011112111111121212122222122121222122212212221111121112221112222112212212111111111111111111111", "positions_angstrom": [[1.042, 7.732, 13.837], [6.23, 9.501, 10.644], [2.818, 4.678, 13.875], [6.634, 8.382, 7.726], [6.267, 0.643, 10.7], [3.826, 2.789, 9.041], [9.417, 9.251, 13.497], [9.465, 2.589, 8.494], [0.504, 2.255, 8.03], [9.121, 6.789, 13.903], [10.06, 7.533, 11.436], [0.215, 10.23, 7.987], [6.566, 1.771, 13.072], [9.564, 5.928, 6.306], [3.293, 9.106, 12.985], [0.152, 10.073, 6.352], [0.051, 2.236, 12.456], [7.152, 3.172, 10.904], [8.408, 1.641, 6.057], [4.251, 2.934, 7.501], [5.741, 6.997, 7.728], [4.728, 7.098, 12.767], [5.97, 5.375, 7.649], [7.142, 5.053, 6.585], [6.346, 5.453, 11.66], [5.689, 0.572, 6.319], [8.088, 7.968, 7.183], [10.138, 7.206, 8.617], [0.501, 2.161, 10.968], [1.902, 5.21, 12.618], [7.22, 4.762, 10.493], [8.391, 1.663, 7.692], [6.178, 2.03, 11.514], [6.766, 9.087, 9.168], [2.854, 0.858, 6.365], [1.548, 0.157, 5.693], [4.211, 0.313, 5.649], [1.069, 0.786, 10.225], [9.986, 6.512, 10.133], [4.377, 4.508, 13.339], [4.565, 2.493, 11.482], [10.053, 9.552, 16.166], [3.488, 4.902, 10.554], [4.683, 4.481, 7.202], [10.117, 7.77, 13.075], [3.842, 8.14, 11.824], [2.688, 7.287, 11.091], [9.664, 2.551, 10.096], [3.076, 2.492, 6.44], [6.45, 1.458, 14.663], [0.838, 5.598, 10.251], [6.43, 4.784, 9.085], [8.633, 5.582, 10.35], [9.149, 4.119, 8.097], [5.477, 5.644, 13.001], [2.651, 0.53, 7.975], [6.976, 8.875, 11.904], [9.586, 7.378, 7.083], [9.504, 0.503, 5.658], [8.792, 3.213, 5.658], [6.974, 1.133, 5.468], [1.97, 2.935, 10.943], [6.045, 9.573, 6.813], [2.195, 5.744, 11.122], [5.433, 1.809, 7.356], [8.686, 4.574, 6.603], [0.906, 0.342, 14.119], [10.016, 10.239, 14.685], [3.484, 3.28, 10.507], [1.196, 0.878, 8.609], [9.12, 1.08, 14.941], [10.424, 8.464, 6.186], [8.494, 7.931, 20.823], [1.813, 7.962, 16.523], [1.412, 2.533, 20.929], [10.14, 3.511, 20.415], [10.164, 1.294, 22.717], [2.928, 3.862, 20.418], [1.454, 5.385, 17.585], [1.403, 9.993, 19.423], [4.905, 10.164, 16.258], [10.252, 9.048, 20.236], [1.72, 6.596, 19.102], [8.248, 6.656, 19.139], [6.664, 5.073, 24.105], [2.307, 3.205, 14.294], [4.916, 9.025, 24.47], [4.87, 2.932, 20.717], [4.916, 7.657, 22.999], [6.794, 10.412, 15.178], [3.16, 3.822, 22.519], [6.664, 6.54, 22.711], [10.168, 3.822, 22.522], [10.164, 5.071, 24.108], [3.162, 1.293, 22.714], [1.129, 3.346, 17.406], [4.911, 3.775, 24.47], [1.417, 9.021, 24.471], [8.41, 6.065, 17.233], [10.163, 6.541, 22.715], [4.851, 8.057, 20.825], [1.416, 3.774, 24.482], [1.413, 0.964, 24.532], [8.414, 0.968, 24.531], [10.456, 4.071, 15.9], [8.41, 6.219, 24.529], [6.671, 3.82, 22.522], [4.915, 0.966, 24.524], [8.714, 4.908, 20.061], [4.915, 2.406, 22.998], [6.672, 9.07, 22.516], [3.159, 9.26, 20.386], [1.414, 7.656, 22.996], [1.413, 6.218, 24.529], [8.415, 7.658, 22.997], [2.923, 7.942, 14.884], [4.93, 8.303, 15.509], [3.028, 2.944, 18.598], [8.95, 10.238, 19.307], [1.516, 7.868, 20.886], [10.164, 10.318, 24.102], [4.976, 6.828, 18.921], [6.701, 7.952, 18.653], [6.154, 0.356, 17.887], [3.166, 6.542, 22.715], [6.666, 10.321, 24.101], [10.166, 9.07, 22.515], [1.107, 4.96, 20.201], [6.841, 3.784, 20.335], [10.271, 7.469, 18.897], [1.413, 2.409, 23.006], [8.416, 2.41, 23.003], [3.163, 10.318, 24.101], [8.419, 3.776, 24.48], [3.254, 8.041, 18.765], [6.449, 2.89, 18.591], [3.163, 5.07, 24.106], [6.668, 1.292, 22.711], [3.622, 0.406, 17.682], [4.916, 6.218, 24.532], [8.418, 9.024, 24.472], [4.715, 1.662, 18.814], [3.163, 9.07, 22.514], [4.977, 5.814, 17.279], [6.648, 4.794, 16.385], [6.429, 5.856, 14.269], [2.972, 0.922, 13.511], [1.075, 1.618, 16.474], [6.748, 9.673, 20.21], [1.626, 10.093, 17.142], [3.011, 9.993, 15.415], [4.522, 0.273, 20.245], [7.061, 8.207, 14.018], [2.79, 5.868, 14.951], [7.078, 2.539, 15.67], [8.418, 1.074, 17.296], [8.371, 2.495, 20.896], [0.178, 2.504, 14.503], [4.826, 1.33, 14.983], [3.498, 5.666, 19.805], [4.669, 8.976, 10.724], [10.5, 6.474, 15.988], [6.411, 5.63, 19.743], [10.117, 2.806, 18.536]]}, "structure_after_r2SCAN": {"cell_angstrom": [10.5, 10.5, 30.0], "elements": "O Si Si Si O O O Si O O O O O O O Si O O Si Si O O Si O O Si O O Si O Si O Si O Si O O O Si O O O O O Si Si O O O Si O O O O Si O O Si O O O O O Si O Si O Si Si Si O O O O O Hf O Hf O O Hf Hf Hf Hf Hf O O O Hf O O O O Hf O Hf O O O O O O O O O O O O O Hf O Hf Hf O Hf Hf O O O O Hf Hf O O O Hf O O Hf O Hf Hf Hf O O O Hf O O O O Hf O O La O La O La Lu O O La O O La O Lu O O O La O O", "tags": "11101010011010101100010010001110100001111110111101101010100001010011101011112111111121212122222122121222122212212221111121112221112222112212212111111111111111111111", "positions_angstrom": [[0.859, 7.974, 13.688], [6.124, 9.655, 10.558], [2.733, 4.924, 13.872], [6.634, 8.382, 7.726], [6.161, 0.803, 10.526], [3.826, 2.789, 9.041], [9.319, 9.614, 13.246], [9.465, 2.589, 8.494], [0.504, 2.255, 8.03], [8.878, 7.194, 13.766], [9.947, 7.724, 11.318], [0.215, 10.23, 7.987], [6.503, 1.794, 12.966], [9.564, 5.928, 6.306], [3.133, 9.317, 12.841], [0.152, 10.073, 6.352], [0.309, 2.095, 12.467], [7.159, 3.273, 10.939], [8.408, 1.641, 6.057], [4.251, 2.934, 7.501], [5.741, 6.997, 7.728], [4.623, 7.303, 12.615], [5.97, 5.375, 7.649], [7.142, 5.053, 6.585], [6.247, 5.562, 11.623], [5.689, 0.572, 6.319], [8.088, 7.968, 7.183], [10.138, 7.206, 8.617], [0.547, 2.17, 10.926], [1.864, 5.368, 12.56], [7.173, 4.852, 10.513], [8.391, 1.663, 7.692], [6.117, 2.134, 11.438], [6.766, 9.087, 9.168], [2.854, 0.858, 6.365], [1.548, 0.157, 5.693], [4.211, 0.313, 5.649], [1.119, 0.794, 10.217], [9.924, 6.592, 10.132], [4.296, 4.729, 13.343], [4.533, 2.678, 11.468], [9.487, 9.871, 16.004], [3.418, 5.03, 10.456], [4.683, 4.481, 7.202], [9.942, 8.086, 12.924], [3.716, 8.338, 11.7], [2.586, 7.437, 10.971], [9.671, 2.537, 10.111], [3.076, 2.492, 6.44], [6.302, 1.724, 14.569], [0.75, 5.66, 10.281], [6.43, 4.784, 9.085], [8.581, 5.662, 10.366], [9.149, 4.119, 8.097], [5.373, 5.876, 12.938], [2.651, 0.53, 7.975], [6.804, 9.12, 11.888], [9.586, 7.378, 7.083], [9.504, 0.503, 5.658], [8.792, 3.213, 5.658], [6.974, 1.133, 5.468], [1.945, 3.037, 10.849], [6.045, 9.573, 6.813], [2.143, 5.882, 11.062], [5.433, 1.809, 7.356], [8.686, 4.574, 6.603], [0.737, 0.548, 14.442], [9.698, 10.563, 14.532], [3.459, 3.411, 10.453], [1.196, 0.878, 8.609], [8.842, 1.446, 14.597], [10.424, 8.464, 6.186], [8.03, 8.473, 20.651], [1.448, 8.375, 16.318], [0.921, 3.063, 20.768], [9.649, 4.064, 20.256], [9.673, 1.853, 22.559], [2.458, 4.372, 20.273], [0.98, 5.879, 17.497], [0.958, 10.455, 19.189], [4.684, 10.535, 16.197], [9.808, 9.557, 20.061], [1.267, 7.11, 18.992], [7.774, 7.196, 18.965], [6.173, 5.632, 23.948], [2.179, 3.476, 14.353], [4.424, 9.584, 24.312], [4.391, 3.448, 20.58], [4.425, 8.216, 22.842], [6.633, 10.738, 15.251], [2.669, 4.382, 22.362], [6.173, 7.1, 22.553], [9.676, 4.382, 22.365], [9.673, 5.631, 23.95], [2.671, 1.853, 22.556], [0.716, 3.849, 17.302], [4.42, 4.335, 24.312], [0.926, 9.581, 24.314], [7.938, 6.567, 17.067], [9.672, 7.101, 22.557], [4.364, 8.592, 20.673], [0.925, 4.334, 24.324], [0.922, 1.524, 24.374], [7.923, 1.527, 24.373], [10.225, 4.527, 15.654], [7.919, 6.779, 24.371], [6.18, 4.38, 22.364], [4.424, 1.525, 24.366], [8.234, 5.446, 19.87], [4.424, 2.966, 22.841], [6.18, 9.629, 22.359], [2.701, 9.783, 20.222], [0.922, 8.216, 22.839], [0.922, 6.778, 24.372], [7.924, 8.218, 22.84], [2.691, 8.236, 14.784], [4.73, 8.661, 15.434], [2.555, 3.456, 18.438], [8.52, 10.767, 19.168], [1.047, 8.403, 20.738], [9.673, 10.878, 23.945], [4.519, 7.328, 18.769], [6.219, 8.497, 18.463], [5.792, 0.904, 17.837], [2.675, 7.102, 22.557], [6.175, 10.881, 23.944], [9.675, 9.63, 22.358], [0.645, 5.494, 20.098], [6.351, 4.348, 20.186], [9.809, 7.974, 18.734], [0.922, 2.969, 22.848], [7.925, 2.97, 22.846], [2.672, 10.877, 23.944], [7.928, 4.336, 24.323], [2.806, 8.551, 18.597], [5.894, 3.532, 18.422], [2.672, 5.63, 23.948], [6.177, 1.852, 22.554], [3.252, 0.943, 17.435], [4.425, 6.778, 24.374], [7.926, 9.584, 24.315], [4.265, 2.179, 18.637], [2.672, 9.629, 22.357], [4.566, 6.23, 17.204], [6.224, 5.104, 16.347], [6.291, 6.172, 14.211], [2.722, 1.158, 13.389], [0.448, 2.033, 16.503], [6.291, 10.207, 20.041], [1.317, 10.529, 16.834], [2.866, 10.296, 15.278], [4.037, 0.797, 20.065], [6.838, 8.522, 14.026], [2.713, 6.183, 14.867], [6.848, 2.891, 15.529], [8.232, 1.407, 17.11], [7.877, 3.053, 20.742], [-0.006, 2.825, 14.449], [4.662, 1.591, 14.789], [3.033, 6.174, 19.667], [4.55, 9.161, 10.59], [10.077, 6.937, 15.888], [5.958, 6.223, 19.689], [9.632, 3.417, 18.367]]}, "run_times": ["melt and quench of 2 cells with the learned potential PET-MAD, 64 runs (164 atoms): 2,238 to 6,788 s each on 4 vCPUs (AMD EPYC, Intel Xeon).", "r²SCAN relaxation, 128 runs (164 atoms): 142 to 1,430 s each on 16 vCPUs (AMD EPYC, Intel Xeon).", "HSE06 single point, 4 runs (164 atoms): 454 to 847 s each on 16 vCPUs (AMD EPYC, Intel Xeon)."]}